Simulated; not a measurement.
{"series": "Guests making the same hops into vacancies of amorphous TiB₂, in which only the guest changes", "guest": "Sb", "host": "amorphous TiB₂", "what": "One Sb atom on a site of Ti, hopping into a vacancy of that site's element beside it. A real glass needn't diffuse by vacancies, which can close up, above all when it's warm.", "method": "Plane-wave PAW DFT in our DFT code, in neutral cells at the host's own lattice, with a Gaussian smearing of 0.1 eV and no vibrational terms. r²SCAN relaxed the atoms to about 0.025 eV/Å, and ran climbing-image elastic bands to 0.06, at the one k-point (¼, ¼, ¼) and without the program's default test that a top has only one unstable direction. Its energies are single points with a search for lower electronic states, on a shifted 2×2×2 mesh, with a smooth cutoff centred on 510 eV, and are extrapolated to no smearing. PBEsol and RPBE have the same structures, scaled to the host's volume in that functional, with no relaxation or search of their own, so a very low barrier can come out negative. They start from r²SCAN's state, or for a foreign guest from V to Ni afresh, with a moment on it.", "search": "The learned potential PET-MAD-S 1.6 tried 24 random vacancies, each with up to three of its nearest like atoms. 24 stayed open at both ends of a hop with a barrier, and each took its easiest such hop. r²SCAN ran 12 of them for the host's own atom, and these are among those that it confirmed. So they aren't a fair sample of all its sites, and probably favour that atom over a guest. A guest starts from that atom's band. The potential also relaxed three bowed paths for it, and r²SCAN ran the lowest that went another way, if that was about as low. Other neighbours' hops, and the vacancy's way back round the guest, weren't tried.", "definitions": "The substitution energy is that of exchanging a host atom for the guest, with both elements as reservoirs. It and the binding count from any lower state to which the host relaxed once its atom was put back (host_settled_by_eV). A vacancy's formation energy is against its own element too. The binding is positive where the guest makes the vacancy cheaper to form. The barrier is the path's top over its start. The activation over the host's own atom is the guest's barrier, less that atom's on the same hop and less the binding. An element's reference is its crystal, relaxed in each functional: rhombohedral Sb; hexagonal close-packed Ti. A rate is (kT/h) exp(−barrier/kT), with that prefactor assumed, for a guest that is already at the start. It ignores the hop back, and so is no rate of diffusion. Neighbours lie within 0.45 Å of the sum of the two covalent radii. Charges and volumes are Bader's, and are null where the program warned of unstable basins at or beside the guest, and for Be, whose charges proved erratic. Moments are Hirshfeld's, and in a host that is otherwise no magnet a small one on the cell alone may be an artefact. atoms_near lists those within 3.6 Å of the guest, by their x, y and z from it in Å. band is at the one k-point, and gives each image's distance of the guest from its start in Å, and its energy in eV. Of the other bands, an unfinished one was usually stopped as too high, so its top is no saddle, and one to no well ends under 0.05 eV below its top. band's_warnings are the program's own codes. estimated_change_at_a_relaxed_volume_eV comes from the pressures and the bulk modulus, and isn't included in any value.", "lab_check": "This sort of host hasn't been checked. In metallic glasses, changes between guests in the main method's mean activation over the host's own atom missed those in measured activation energies of diffusion by 105% of their size.", "known_errors": "Sites differ, and one guest's barriers in one host scatter by a median 60% of their mean. A missed path leaves a barrier too high. Twice as many bowed paths from another seed moved 48 barriers by a mean of 0.000 eV (0.0% of their mean size). Going from the one k-point to the mesh moved 1309 barriers of voids and vacancies by a mean of 0.05 eV (5% of their mean size), and a 3×3×3 mesh then moved 16 voids' barriers by a mean of 0.02 eV (1% of their mean size). VASP's r²SCAN, on the same structures, differed from 23 barriers by a mean of 0.005 eV (0.5% of their mean size). The test of a top's order left 13 voids' barriers unchanged, 12 of them in metallic glasses. Three more, in trial cells of nitrides, gave no comparison, as the repeat found a lower start. No larger cell was tried.", "the_host": {"cells": "3 periodic cells with no surface, chosen from four or five for a low energy and no strong Bragg peak, though so small a cell can be partly ordered or demixed. Learned potentials quenched them from the melt (NEP89, under 1 GPa, at about 100 and 500 K/ps). The learned PET-MAD-S 1.6 annealed each briefly and kept whichever of 450 or more local disturbances, swaps of unlike atoms among them, lowered it, and r²SCAN relaxed it to about zero stress. Such a glass can still settle further, and a deposited film can be more porous, less pure or crystalline.", "atoms_in_a_cell": {"B": 80, "Ti": 40}, "in_r²SCAN_without_spin": {"density_g_cm3": 4.17, "one_cell's_rough_bulk_modulus_GPa": 210, "states_at_the_Fermi_level_per_eV_and_atom": 0.28, "mean_Bader_charges_e": {"B": -0.72, "Ti": 1.43}}}, "over_the_hops": {"on_Ti_sites": {"substitution_energy_eV": {"count": 4, "mean": {"r²SCAN": 5.14, "PBEsol": 4.75, "RPBE": 4.81}, "r²SCAN's_range": [4.13, 6.03], "r²SCAN's_standard_error": 0.39, "methods'_agreement_beyond_0.05_eV": {"on_each_member's_sign": {"agree": 4, "disagree": 0}, "on_each_pair's_order": {"agree": 6, "disagree": 0}}}, "binding_to_the_vacancy_eV": {"count": 2, "mean": {"r²SCAN": 0.83, "PBEsol": 0.69, "RPBE": 0.75}, "r²SCAN's_range": [0.74, 0.92], "r²SCAN's_standard_error": 0.09, "methods'_agreement_beyond_0.05_eV": {"on_each_member's_sign": {"agree": 2, "disagree": 0}, "on_each_pair's_order": {"agree": 1, "disagree": 0}}}, "barrier_eV": {"count": 4, "mean": {"r²SCAN": 0.97, "PBEsol": 0.86, "RPBE": 0.89}, "r²SCAN's_range": [0.33, 1.35], "r²SCAN's_standard_error": 0.23, "methods'_agreement_beyond_0.05_eV": {"on_each_member's_sign": {"agree": 4, "disagree": 0}, "on_each_pair's_order": {"agree": 6, "disagree": 0}}}, "activation_over_the_host's_own_atom_eV": {"count": 2, "mean": {"r²SCAN": -1.03, "PBEsol": -1.0, "RPBE": -1.06}, "r²SCAN's_range": [-1.16, -0.9], "r²SCAN's_standard_error": 0.13, "methods'_agreement_beyond_0.05_eV": {"on_each_member's_sign": {"agree": 2, "disagree": 0}, "on_each_pair's_order": {"agree": 1, "disagree": 0}}}}}, "hops": [{"hop": 1, "cell": 2, "between_sites_of": "Ti", "no_binding": "Beside the vacancy the guest led to an arrangement that is lower for the host's own atom too, and that gain would count as binding.", "doubts": ["Some of these results are doubtful; see the notes after them."], "barrier_eV": {"r²SCAN": 0.95, "PBEsol": 0.87, "RPBE": 0.91}, "end_over_start_eV": {"r²SCAN": 0.87, "PBEsol": 0.87, "RPBE": 0.84}, "substitution_energy_eV": {"r²SCAN": 5.15, "PBEsol": 4.76, "RPBE": 4.82}, "barrier_of_the_host's_own_atom_eV": {"r²SCAN": 1.7, "PBEsol": 1.71, "RPBE": 1.64}, "vacancy's_formation_energy_with_no_guest_eV": {"r²SCAN": 2.41, "PBEsol": 2.81, "RPBE": 2.27}, "log10_of_the_hop's_rate_per_s": {"100 °C": {"r²SCAN": 0.1, "PBEsol": 1.2, "RPBE": 0.6, "spread": 1.1}, "400 °C": {"r²SCAN": 6.1, "PBEsol": 6.7, "RPBE": 6.4, "spread": 0.6}}, "in_r²SCAN": {"with_no_vacancy": {"distance_from_the_site_Å": 0.6, "neighbours": {"B": {"count": 6, "shortest_Å": 2.4, "mean_Å": 2.53}, "Ti": {"count": 5, "shortest_Å": 2.69, "mean_Å": 2.81}}, "charge_e": 0.11, "volume_Å³": 18.6, "moment_μB": 0.0, "cell's_moment_μB": 0.5}, "at_the_start": {"neighbours": {"B": {"count": 5, "shortest_Å": 2.25, "mean_Å": 2.45}, "Ti": {"count": 4, "shortest_Å": 2.76, "mean_Å": 2.85}}, "charge_e": 0.23, "volume_Å³": 19.3, "moment_μB": 0.0, "atoms_near": "B -1.53 1.41 -0.87; B 2.31 0.19 0.79; B 1.94 -1.49 0.49; B 0.32 -2.18 1.18; B -2.37 -0.33 -0.86; Ti 0.68 -2.31 -1.36; B 1.48 1.15 2.08; Ti -1.95 -1.93 0.59; B -0.01 2.11 1.86; B -0.59 -1.27 2.44; Ti -0.61 -0.06 -2.78; Ti 0.72 2.36 -1.65; B -1.68 2.43 0.55; B 2.52 1.77 -0.15; B -1.87 -1.77 -1.83; B 1.45 2.71 1.17; Ti 1.72 -1.26 2.74; Ti 3.03 0.09 -1.73; B -1.48 2.18 -2.33"}, "at_the_top": {"neighbours": {"B": {"count": 5, "shortest_Å": 2.17, "mean_Å": 2.43}, "Ti": {"count": 4, "shortest_Å": 2.67, "mean_Å": 2.82}}, "charge_e": 0.25, "volume_Å³": 18.9, "moment_μB": 0.0, "cell's_moment_μB": 0.6}, "moving_most_across_the_top": "B, 5.7 Å from the guest", "at_the_end": {"neighbours": {"B": {"count": 5, "shortest_Å": 2.17, "mean_Å": 2.43}, "Ti": {"count": 4, "shortest_Å": 2.65, "mean_Å": 2.82}}, "charge_e": 0.19, "volume_Å³": 19.4, "moment_μB": 0.0, "cell's_moment_μB": 0.5}, "jump_Å": 2.48, "neighbours_left_behind": 8, "other_atoms_that_moved_over_1_Å": ["B 1.4"], "band": [[0.0, 0.0], [0.8, 0.2], [1.8, 0.37], [2.2, 0.75], [2.2, 0.98], [2.3, 0.99], [2.4], [2.5, 1.04]], "moved_with_spin": false, "rise_in_the_cell's_pressure_from_start_to_top_GPa": 0.35, "estimated_change_at_a_relaxed_volume_eV": {"barrier": 0.0}}, "notes_on_the_results": {"doubts": ["The motion across the top is chiefly that of other atoms, so the barrier of the hopping atom's own step may differ.", "The end lies under 0.05 eV below the top, on the band or in the single points, so the guest may fall straight back.", "At the start, a host atom lies over 1 Å from its place in the hop of the host's own atom."]}}, {"hop": 2, "cell": 2, "between_sites_of": "Ti", "doubts": ["Some of these results are doubtful; see the notes after them."], "barrier_eV": {"r²SCAN": 1.25, "PBEsol": 0.98, "RPBE": 1.03}, "end_over_start_eV": {"r²SCAN": 1.06, "PBEsol": 0.69, "RPBE": 0.88}, "substitution_energy_eV": {"r²SCAN": 4.13, "PBEsol": 3.71, "RPBE": 3.87}, "binding_to_the_vacancy_eV": {"r²SCAN": 0.92, "PBEsol": 0.72, "RPBE": 0.8}, "activation_over_the_host's_own_atom_eV": {"r²SCAN": -1.16, "RPBE": -1.27}, "barrier_of_the_host's_own_atom_eV": {"r²SCAN": 1.49, "PBEsol": 1.47, "RPBE": 1.5}, "vacancy's_formation_energy_with_no_guest_eV": {"r²SCAN": 3.32, "PBEsol": 3.61, "RPBE": 3.05}, "log10_of_the_hop's_rate_per_s": {"100 °C": {"r²SCAN": -4.0, "PBEsol": -0.3, "RPBE": -1.0, "spread": 3.7}, "400 °C": {"r²SCAN": 3.8, "PBEsol": 5.8, "RPBE": 5.5, "spread": 2.0}}, "in_r²SCAN": {"with_no_vacancy": {"distance_from_the_site_Å": 0.4, "neighbours": {"B": {"count": 4, "shortest_Å": 2.41, "mean_Å": 2.46}, "Ti": {"count": 6, "shortest_Å": 2.71, "mean_Å": 2.95}}, "charge_e": 0.04, "volume_Å³": 20.1, "moment_μB": 0.0}, "at_the_start": {"neighbours": {"B": {"count": 4, "shortest_Å": 2.35, "mean_Å": 2.42}, "Ti": {"count": 5, "shortest_Å": 2.67, "mean_Å": 2.92}}, "charge_e": 0.11, "volume_Å³": 20.6, "moment_μB": 0.0, "atoms_near": "B 2.16 0.82 -0.45; B 1.19 -0.29 2.02; B 1.06 -1.04 -1.93; B -0.89 2.28 0.59; Ti -1.44 -1.97 -1.07; Ti 1.38 2.05 1.27; Ti -0.80 -1.79 2.08; B -2.67 -0.44 1.04; B 0.07 2.90 -0.66; Ti -0.88 -0.01 -2.87; B 1.62 2.29 -1.16; B -2.44 1.69 0.91; B 0.91 -2.63 -1.45; B 0.51 0.91 3.04; Ti -2.04 2.16 -1.44; B -3.29 0.61 -0.22; B -2.86 -0.06 -1.84; B 3.26 0.55 0.98; B 1.44 -1.80 2.66; B -2.51 0.61 2.48; B 0.10 -2.06 -2.93"}, "at_the_top": {"neighbours": {"B": {"count": 6, "shortest_Å": 2.32, "mean_Å": 2.51}, "Ti": {"count": 3, "shortest_Å": 3.11, "mean_Å": 3.23}}, "charge_e": 0.84, "volume_Å³": 19.8, "moment_μB": 0.0, "atoms_near": "B -1.18 -0.67 -1.87; B -0.55 0.21 2.36; B -0.66 1.83 1.51; B -1.07 -1.40 1.84; B -0.05 -2.46 0.95; B 0.93 -2.47 -0.40; B -1.08 0.99 -2.32; B 1.66 1.99 -1.04; B 0.13 2.68 -0.78; B -0.26 -2.11 -1.83; B 0.93 2.56 0.81; Ti -2.24 -2.16 0.00; Ti -2.72 0.18 1.73; B 2.19 0.99 -2.31; Ti 1.16 -1.43 2.80"}, "moving_most_across_the_top": "the guest", "at_the_end": {"neighbours": {"B": {"count": 3, "shortest_Å": 2.26, "mean_Å": 2.48}, "Ti": {"count": 3, "shortest_Å": 2.93, "mean_Å": 3.0}}, "charge_e": 0.53, "volume_Å³": 19.7, "moment_μB": 0.0}, "jump_Å": 3.8, "neighbours_left_behind": 9, "other_atoms_that_moved_over_1_Å": [], "band": [[0.0, 0.0], [0.5, 0.23], [1.0, 0.65], [1.6, 1.11], [2.1, 1.23], [2.4, 1.25], [2.9, 1.33], [3.4, 1.2], [3.9, 0.91], [3.9, 0.92], [3.8, 1.03]], "band's_warnings": ["neb_end_point"], "other_bands'_tops_eV": ["1.33"], "moved_with_spin": false, "rise_in_the_cell's_pressure_from_start_to_top_GPa": -0.47, "estimated_change_at_a_relaxed_volume_eV": {"barrier": 0.02}}, "notes_on_the_results": {"doubts": ["At the start, a host atom lies over 1 Å from its place in the hop of the host's own atom.", "At the end, a host atom lies over 1 Å from its place in the hop of the host's own atom."]}}, {"hop": 3, "cell": 3, "between_sites_of": "Ti", "barrier_eV": {"r²SCAN": 1.35, "PBEsol": 1.39, "RPBE": 1.3}, "end_over_start_eV": {"r²SCAN": 0.61, "PBEsol": 0.17, "RPBE": 0.5}, "substitution_energy_eV": {"r²SCAN": 5.24, "PBEsol": 4.98, "RPBE": 4.9}, "binding_to_the_vacancy_eV": {"r²SCAN": 0.74, "PBEsol": 0.65, "RPBE": 0.7}, "activation_over_the_host's_own_atom_eV": {"r²SCAN": -0.9, "PBEsol": -0.78, "RPBE": -0.86}, "barrier_of_the_host's_own_atom_eV": {"r²SCAN": 1.51, "PBEsol": 1.51, "RPBE": 1.46}, "vacancy's_formation_energy_with_no_guest_eV": {"r²SCAN": 3.97, "PBEsol": 4.35, "RPBE": 3.72}, "log10_of_the_hop's_rate_per_s": {"100 °C": {"r²SCAN": -5.3, "PBEsol": -5.8, "RPBE": -4.6, "spread": 1.2}, "400 °C": {"r²SCAN": 3.1, "PBEsol": 2.8, "RPBE": 3.4, "spread": 0.6}}, "in_r²SCAN": {"with_no_vacancy": {"distance_from_the_site_Å": 0.4, "neighbours": {"B": {"count": 7, "shortest_Å": 2.34, "mean_Å": 2.47}, "Ti": {"count": 6, "shortest_Å": 2.82, "mean_Å": 3.05}}, "charge_e": 0.54, "volume_Å³": 17.5, "moment_μB": 0.0}, "at_the_start": {"neighbours": {"B": {"count": 7, "shortest_Å": 2.24, "mean_Å": 2.47}, "Ti": {"count": 4, "shortest_Å": 2.88, "mean_Å": 3.02}}, "charge_e": 0.59, "volume_Å³": 18.3, "moment_μB": 0.0}, "at_the_top": {"neighbours": {"B": {"count": 5, "shortest_Å": 2.16, "mean_Å": 2.32}, "Ti": {"count": 1, "shortest_Å": 2.68, "mean_Å": 2.68}}, "charge_e": 0.76, "volume_Å³": 18.3, "moment_μB": 0.0, "atoms_near": "B -1.75 0.70 -1.04; B 1.22 -1.25 1.31; B 0.55 -0.57 -2.10; B 0.47 1.01 2.18; B -0.69 0.43 -2.42; Ti 2.43 -0.86 -0.73; B -1.25 0.57 2.32; B -1.66 2.14 0.01; B 1.98 0.15 1.98; B -2.72 -0.68 -1.03; B 1.25 2.41 1.47; B 0.91 -2.29 -2.04; B 0.41 -2.53 2.02; B -2.45 1.62 1.45; B -1.76 -1.04 2.57; B 2.90 1.65 -1.02; B 2.29 2.67 0.17"}, "moving_most_across_the_top": "the guest", "at_the_end": {"neighbours": {"B": {"count": 6, "shortest_Å": 2.31, "mean_Å": 2.54}, "Ti": {"count": 4, "shortest_Å": 2.73, "mean_Å": 2.9}}, "charge_e": 0.35, "volume_Å³": 18.9, "moment_μB": 0.0}, "jump_Å": 2.32, "neighbours_left_behind": 8, "other_atoms_that_moved_over_1_Å": ["B 1.5", "B 1.1"], "band": [[0.0, 0.0], [0.1, 0.17], [0.8, 0.9], [1.3], [2.0], [2.1, 1.03], [2.2, 0.75], [2.3, 0.44]], "moved_with_spin": false, "rise_in_the_cell's_pressure_from_start_to_top_GPa": 0.73, "estimated_change_at_a_relaxed_volume_eV": {"barrier": -0.05}}, "notes_on_the_results": {"doubts": ["At the end, a host atom lies over 1 Å from its place in the hop of the host's own atom."]}}, {"hop": 4, "cell": 3, "between_sites_of": "Ti", "no_binding": "The guest's places with and without the vacancy are 1.3 Å apart, so the difference between two sites might count as binding.", "doubts": ["At the start, the guest lies over 1 Å from its place in the hop of the host's own atom."], "barrier_eV": {"r²SCAN": 0.33, "PBEsol": 0.21, "RPBE": 0.31}, "end_over_start_eV": {"r²SCAN": 0.18, "PBEsol": 0.04, "RPBE": 0.15}, "substitution_energy_eV": {"r²SCAN": 6.03, "PBEsol": 5.55, "RPBE": 5.67}, "barrier_of_the_host's_own_atom_eV": {"r²SCAN": 2.16, "PBEsol": 2.25, "RPBE": 2.08}, "vacancy's_formation_energy_with_no_guest_eV": {"r²SCAN": 3.67, "PBEsol": 3.9, "RPBE": 3.43}, "log10_of_the_hop's_rate_per_s": {"100 °C": {"r²SCAN": 8.4, "PBEsol": 10.0, "RPBE": 8.7, "spread": 1.6}, "400 °C": {"r²SCAN": 10.6, "PBEsol": 11.6, "RPBE": 10.8, "spread": 1.0}}, "in_r²SCAN": {"with_no_vacancy": {"distance_from_the_site_Å": 0.1, "neighbours": {"B": {"count": 8, "shortest_Å": 2.34, "mean_Å": 2.45}, "Ti": {"count": 7, "shortest_Å": 2.73, "mean_Å": 3.01}}, "charge_e": 0.49, "volume_Å³": 16.8, "moment_μB": 0.0}, "at_the_start": {"neighbours": {"B": {"count": 4, "shortest_Å": 2.2, "mean_Å": 2.3}, "Ti": {"count": 4, "shortest_Å": 2.68, "mean_Å": 2.94}}, "charge_e": 0.4, "volume_Å³": 19.4, "moment_μB": 0.0, "atoms_near": "B -1.68 0.86 1.13; B -0.05 -2.00 1.17; B 2.20 0.46 -0.64; B -1.85 0.34 -1.42; Ti 2.14 -0.87 1.35; B -1.55 2.39 0.68; Ti 0.56 1.47 -2.52; Ti -0.94 -0.54 2.77; B 1.89 2.23 -0.58; B -0.56 -2.94 -0.16; B -1.28 -0.58 -2.66; Ti -2.73 -1.60 0.01; B 1.25 0.60 2.95; B 0.30 -1.05 -3.10; B 0.61 3.19 -0.92; B -3.02 0.16 1.68; B -0.43 3.52 0.40"}, "at_the_top": {"neighbours": {"B": {"count": 5, "shortest_Å": 2.18, "mean_Å": 2.39}, "Ti": {"count": 3, "shortest_Å": 2.61, "mean_Å": 2.93}}, "charge_e": 0.57, "volume_Å³": 18.5, "moment_μB": 0.0, "atoms_near": "B -2.17 -0.08 -0.03; B 1.80 -0.32 -1.36; B 0.91 -0.14 2.22; B 1.45 1.53 -1.27; Ti 1.80 -1.78 0.62; B -2.03 1.65 -0.04; B -0.51 -2.69 0.55; B 1.69 1.37 1.88; B -2.21 -0.27 -1.86; B -0.87 2.77 -0.28; Ti -1.43 -1.35 2.16; B 0.18 2.51 -1.63; Ti 0.13 0.74 -3.17; B -0.78 0.79 3.15; Ti 3.29 1.15 -0.06; Ti 1.43 3.25 0.29; B 2.54 0.82 -2.40; B -3.41 -0.59 0.99"}, "moving_most_across_the_top": "the guest", "at_the_end": {"neighbours": {"B": {"count": 7, "shortest_Å": 2.31, "mean_Å": 2.42}, "Ti": {"count": 5, "shortest_Å": 2.74, "mean_Å": 3.11}}, "charge_e": 0.68, "volume_Å³": 17.7, "moment_μB": 0.0}, "jump_Å": 1.56, "neighbours_left_behind": 3, "other_atoms_that_moved_over_1_Å": [], "band": [[0.0, 0.0], [0.1, 0.03], [0.3, 0.12], [0.7, 0.34], [1.1, 0.43], [1.3, 0.39], [1.6, 0.33]], "moved_with_spin": false, "rise_in_the_cell's_pressure_from_start_to_top_GPa": -0.51, "estimated_change_at_a_relaxed_volume_eV": {"barrier": 0.02}}}], "run_times": ["r²SCAN relaxations and elastic bands in our DFT code, for a hop into a vacancy, 4 runs (119 atoms): 24 to 36 s each on one H200.", "searches for lower electronic states, and single points in r²SCAN, PBEsol and RPBE, in our DFT code, 6 runs (119 to 120 atoms): 23 to 74 s each on one H200.", "a search for paths on the learned potential PET-MAD-S 1.6, 4 runs (119 atoms): 590 to 1,085 s each on 4 vCPUs (AMD EPYC).", "r²SCAN relaxations and elastic bands in our DFT code, for a hop into a vacancy, 4 runs (119 atoms): 28 to 111 s each on one H100.", "searches for lower electronic states, and single points in r²SCAN, PBEsol and RPBE, in our DFT code, 9 runs (119 to 120 atoms): 23 to 79 s each on one H100.", "r²SCAN relaxations in our DFT code, of a guest on the host's site, 4 runs (120 atoms): 63 to 94 s each on 8 vCPUs (AMD EPYC 9755).", "r²SCAN relaxation of an element's crystal in our DFT code, 2 runs (2 atoms): 12 to 18 s each on 8 vCPUs (AMD EPYC).", "PBEsol relaxation of an element's crystal in our DFT code, 2 runs (2 atoms): 8 to 12 s each on 8 vCPUs (AMD EPYC).", "RPBE relaxation of an element's crystal in our DFT code, 2 runs (2 atoms): 8 to 16 s each on 8 vCPUs (AMD EPYC)."]}